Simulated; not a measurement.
{"formula": "TlBa2(OH)7", "space_group": "C2/c", "property": "effective masses", "method": {"name": "r²SCAN without spin–orbit coupling or phonons, as the bare bands' conductivity masses, averaged over each edge's carriers at 300 K", "program": "The DFT code and BoltzTraP2 26.3.1", "known_error": "We have no test on bands as narrow as its holes', whose masses depend strongly on the functional, and whose real carriers often hop as small polarons, while in our tests the electrons' masses of 12 semiconductors were 8% off HSE06's."}, "notes": ["A carrier's mass is the harmonic mean over directions.", "The distance to the next band is the least at one k-point, among the states within 0.1 eV of the edge.", "Coordinates of k are in the reciprocal axes of the conventional cell.", "The remaining notes are on the crystal's structure and ground state.", "The gap in r²SCAN is typically 20 to 30% too narrow, by our tests."], "values": {"electron_mass_mₑ": 0.54, "electron_masses_by_direction_mₑ": {"at 11° from the normal to the ab plane": 0.5, "along b": 0.52, "at 11° from a": 0.63}, "electron_density_of_states_mass_mₑ": 0.53, "effective_density_of_conduction_states_at_300_K_per_cm3": 9.8e+18, "conduction_bottom_at": "Γ", "distance_to_the_next_conduction_band_eV": 1.02, "hole_mass_mₑ": 6.4, "hole_masses_by_direction_mₑ": {"at 9° from [101]": 3.3, "along b": 8.6, "at 3° from [10−1]": 21}, "hole_density_of_states_mass_mₑ": 6.8, "effective_density_of_valence_states_at_300_K_per_cm3": 4.5e+20, "valence_top_at": "zone-boundary point k = (1, 0, 0)", "distance_to_the_next_valence_band_eV": 0.0}, "structure": {"cell": {"a": 11.915, "b": 6.512, "c": 10.591, "beta": 98.65}, "sites": [["Tl", "4c", 0.25, 0.25, 0], ["Ba", "8f", 0.1197, 0.1885, 0.6327], ["O", "4e", 0, 0.5099, 0.25], ["O", "8f", 0.0972, 0.051, 0.8986], ["O", "8f", 0.1678, 0.4539, 0.4575], ["O", "8f", 0.1894, 0.2081, 0.196], ["H", "4e", 0, 0.362, 0.25], ["H", "8f", 0.1073, 0.4834, 0.3855], ["H", "8f", 0.1322, 0.0603, 0.3577], ["H", "8f", 0.1385, 0.3222, 0.2023]], "relaxed_in": "r²SCAN", "starting_structure": "a calculated one from the Materials Project"}, "ground_state": {"method": "r²SCAN", "program": "dft", "energy_above_hull_meV_per_atom": 0, "magnetic_order": "none"}, "run_times": {"this_property": ["r²SCAN single point with band energies, 5 runs (34 atoms, 24 k-points): from 11 s (bands at 44 k-points) to 36 s (bands at 320 k-points) on 16 vCPUs (AMD EPYC), summing to 2.0 min.", "BoltzTraP2, band interpolation and Boltzmann transport (34 atoms, 8 bands, 440 irreducible k-points): 5 s on 4 vCPUs (AMD EPYC).", "Together these used 33 vCPU-minutes."]}}